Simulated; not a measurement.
{"formula": "C18H8Cl4O2", "space_group": "C2/c", "property": "relaxed structure and formation energy", "method": {"name": "r²SCAN+rVV10", "program": "dft", "known_error": "On molecular and organic crystals with hydrogen in our tests, none with a Hubbard U, it put 14 formation energies 0.1 eV per atom below their measured enthalpies, and made volumes 5% too small, on average. Its competing phases and elements may have used any of our builds. Put on one zero, their energies agreed within 0.13 meV per atom in nine of ten, but about one magnetic run in fifty ended in another state."}, "notes": ["A learned potential took the relaxation's first steps, and DFT finished it. No distortion of lower symmetry was looked for, except any that an order of spins or orbitals brings, so the crystal may be unstable against one.", "The hull is built from a list of measured and predicted phases of these elements, in the same method. Most of those were relaxed by a learned potential and then loosely by DFT, which in a few left the potential's cell as it was.", "The formation energy leaves out zero-point energy, which matters with so much hydrogen.", "The cohesive energy is relative to free atoms, and not to free molecules.", "An organic compound can lie far above the hull and still keep, since its bonds change only over high barriers.", "The groups are judged by their atoms' distances, and leave out bonds to metals.", "A label such as C1 counts that element's sites, in the structure's order.", "The formation energy is relative to graphite, H₂ molecules, O₂ molecules and Cl₂ molecules.", "Our list of phases has no other structure of this formula, so none was compared.", "In a crystal of molecules, the gap in r²SCAN+rVV10 was typically 35 to 45% narrower than by G₀W₀ in our tests."], "structure": {"cell": {"a": 15.648, "b": 8.637, "c": 13.162, "beta": 120.66}, "sites": [["C", "8f", 0.0451, 0.0752, 0.3472], ["C", "8f", 0.0705, 0.059, 0.2474], ["C", "8f", 0.0738, 0.3131, 0.4821], ["C", "8f", 0.0816, 0.2357, 0.395], ["C", "8f", 0.115, 0.4606, 0.5144], ["C", "8f", 0.1297, 0.3054, 0.3417], ["C", "8f", 0.1312, 0.2026, 0.2545], ["C", "8f", 0.1615, 0.469, 0.9596], ["C", "8f", 0.1695, 0.4539, 0.3724], ["H", "8f", 0.0381, 0.2595, 0.5253], ["H", "8f", 0.112, 0.4772, 0.0841], ["H", "8f", 0.1924, 0.3541, 0.9871], ["H", "8f", 0.207, 0.5051, 0.3304], ["O", "8f", 0.1698, 0.2237, 0.1959], ["Cl", "8f", 0.0918, 0.0622, 0.962], ["Cl", "8f", 0.1293, 0.1107, 0.7441]], "relaxed_in": "r²SCAN+rVV10", "before_relaxation": {"source": "a measured one from the Crystallography Open Database", "space_group": "C2/c", "cell": {"a": 15.895, "b": 8.719, "c": 13.563, "beta": 120.56}, "sites": [["C", "8f", 0.0445, 0.073, 0.3442], ["C", "8f", 0.0689, 0.0576, 0.2464], ["C", "8f", 0.0738, 0.3077, 0.4771], ["C", "8f", 0.0811, 0.2321, 0.3916], ["C", "8f", 0.1146, 0.4531, 0.5088], ["C", "8f", 0.1281, 0.3012, 0.3401], ["C", "8f", 0.129, 0.2004, 0.2539], ["C", "8f", 0.1602, 0.4777, 0.9562], ["C", "8f", 0.168, 0.4482, 0.3716], ["H", "8f", 0.0435, 0.262, 0.5136], ["H", "8f", 0.1128, 0.49, 0.071], ["H", "8f", 0.1881, 0.382, 0.979], ["H", "8f", 0.1995, 0.495, 0.335], ["O", "8f", 0.1669, 0.2213, 0.1974], ["Cl", "8f", 0.0909, 0.064, 0.9552], ["Cl", "8f", 0.1273, 0.1108, 0.7426]]}}, "values": {"formation_energy_eV_per_atom": -0.082, "energy_above_hull_meV_per_atom": 300, "cohesive_energy_eV_per_atom": 5.34, "band_gap_eV": 2.57, "gap_is_direct": false, "least_direct_gap_eV": 2.74, "density_g_per_cm3": 1.73, "volume_Å3_per_atom": 11.96, "magnetic_order": "none", "covalent_groups_of_non_metals_per_formula_unit": {"C18H8Cl4O2": 1}, "dimensions_of_bonding": 0, "is_polar": false, "nearest_neighbours_Å": {"C–H": 1.08, "C–O": 1.21, "C–C": 1.39, "C–Cl": 1.74}, "neighbours": {"C1 and C2": "3 C at 1.51 to 1.59 Å and 1 Cl at 1.74 to 1.76 Å", "C3, C5, C8 and C9": "1 H at 1.08 Å and 2 C at 1.39 to 1.40 Å (C–C–C 118 to 122°)", "C4 and C6": "3 C at 1.39 to 1.51 Å", "C7": "1 O at 1.21 Å and 2 C at 1.46 and 1.54 Å", "H1, H2, H3 and H4": "1 C at 1.08 Å", "O": "1 C at 1.21 Å", "Cl1 and Cl2": "1 C at 1.74 to 1.76 Å"}, "lowest_mixture_of_other_formulas": [{"formula": "C", "share_of_atoms": 0.562}, {"formula": "(H3O)Cl", "space_group": "R3m", "share_of_atoms": 0.312, "formation_energy_eV_per_atom": -0.969, "structure_is_from": "the Materials Project"}, {"formula": "HCl", "space_group": "Cmc2_1", "share_of_atoms": 0.125, "formation_energy_eV_per_atom": -0.632, "structure_is_from": "the Materials Project"}], "energy_above_that_mixture_meV_per_atom": 300}, "measured": ["Measured at an unlisted temperature: a = 15.895 Å, b = 8.719 Å, c = 13.563 Å and β = 120.56° (Acta Crystallographica E, 2003; COD 2202529). The relaxed volume is 5.5% smaller. In the measured cell, the relaxed fractional coordinates put every atom but H within 0.10 Å of its measured place, and every H within 0.27 Å. A measured place of H is often rough, above all where it was found with X-rays, which hardly see H and put it too near the atom that it is bonded to."], "notes_on_the_results": {"notes": ["Its volume ends 5% smaller than in the measured structure from which it began. The calculation leaves out thermal and zero-point expansion.", "The strongest bonds, judged by their lengths, form separate C₁₈H₈O₂Cl₄ groups, and the shortest contact between those is H–H at 2.44 Å. Between atoms other than H it is O–Cl at 3.01 Å.", "No moments survive from a start with parallel spins.", "The band gap is indirect, from a point near k = (1, 0.23, 0) to Γ. The least direct gap lies at a point near k = (0.7, 0.05, −0.1). Here k is in the reciprocal axes of the conventional cell."]}, "run_times": {"relaxation_and_ground_state": ["The learned potential PET-MAD, first guess at the structure, which DFT may not use (64 atoms): 32 s on 4 vCPUs (AMD EPYC).", "r²SCAN+rVV10 single point (64 atoms, 12 k-points, spin-polarised): 24 s on 16 vCPUs (Intel Xeon).", "r²SCAN+rVV10 relaxation, 2 runs (64 atoms): 42 s (60 k-points, 2 steps) and 63 s (12 k-points, 13 steps) on 16 vCPUs (Intel Xeon).", "r²SCAN+rVV10 single point with band energies, 3 runs (64 atoms, 12 k-points): from 13 s (bands at 52 k-points) to 35 s (bands at 29 k-points) on 16 vCPUs, summing to 65 s.", "Together these used 54 vCPU-minutes."]}}